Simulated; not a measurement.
{"formula": "CsTmZnTe3", "space_group": "Cmcm", "property": "an insulator's quasiparticle gap, as photoemission measures it", "method": {"name": "a repeat of G₀W₀, starting from the crystal as relaxed in r²SCAN+rVV10", "program": "Our DFT code for the ground state", "settings": {"start": "r²SCAN"}, "as_run": ["VASP couldn't repeat G₀W₀ from r²SCAN. VASP has no PAW file for GW of Tm."], "the_first_calculation_in_general": "One step of many-body perturbation theory corrects a starting functional's band edges for screened exchange and correlation. Excitons, phonons and spin–orbit coupling, which usually lower absorption edges, are left out. Started from r²SCAN it averaged 0.1 eV above 24 simple solids' measured gaps, and started from HSE06 0.3, scattering by 0.2. From r²SCAN, shallow filled d levels left gaps too narrow, by 1.4 eV in CuCl and 0.5 in ZnO, probably partly because our basis is incomplete. Our DFT code calculates the quasiparticle levels. Our own scripts extrapolate them in plane waves and k-points, interpolate the corrections onto the crystal's denser bands, and for heavy atoms may estimate spin–orbit coupling from its effect in r²SCAN.", "caveats": ["Our PAW files hold the 4f electrons of Tm in the core, as those of a trivalent ion, so its 4f moments and levels are left out unless a method treats that shell by name."]}, "values": {}, "structure": {"cell": {"a": 4.346, "b": 16.742, "c": 11.509}, "sites": [["Cs", "4c", 0, 0.2549, 0.25], ["Tm", "4a", 0, 0, 0], ["Zn", "4c", 0, 0.5401, 0.25], ["Te", "4c", 0, 0.9419, 0.25], ["Te", "8f", 0, 0.3784, 0.5547]], "relaxed_in": "r²SCAN+rVV10", "starting_structure": "a measured one from the Crystallography Open Database"}, "notes_on_the_results": {"notes": ["VASP couldn't repeat G₀W₀ from r²SCAN. VASP has no PAW file for GW of Tm."]}}